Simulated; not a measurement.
{"reaction": "YCl3(NH2Me) → YCl3 + MeNH2", "what": "Loss of NH2Me from trichloro(methylamine)yttrium as a neutral molecule, in the gas", "ligands": {"NH2Me": "methylamine"}, "about": "Each species is calculated as one uncharged molecule in vacuum, in its lowest form found, whatever its form in a real solid, liquid or vapour. Molecules are chosen to fill series, and some have never been made.", "series": ["Loss of NH2Me from MCl3(NH2Me) as a neutral molecule, in the gas", "Loss of L from YCl3L as a neutral molecule, in the gas"], "method": {"program": "The DFT code, in Gaussian basis sets, with all electrons and scalar relativity (X2C).", "structures": "Shapes, conformers and spins were searched with the learned potential OrbMol-v2. The lowest few of each spin were then relaxed in PBE0-D3(BJ), which also gave the harmonic vibrations. That used x2c-TZVPPall on C and H, and the energies' basis on other atoms.", "energies": "Single points on those structures, each with a search for lower electronic states, in x2c-TZVPPall (quadruple zeta from K on) with added diffuse functions, and with no counterpoise correction. Open shells are unrestricted, and so is a singlet where that lowers it. Each species has the spin that is lowest in ωB97M-V, which is the main method. ωB97M(2) is a double hybrid.", "CCSD(T)": "On restricted Hartree–Fock orbitals, in x2c-TZVPPall, plus MP2's change on going to x2c-QZVPPall with added diffuse functions. Hf to Hg instead have cc-pwCVTZ-PP and cc-pwCVQZ-PP, with core potentials. The valence is correlated, with any shells just under it, and the rest is frozen. It isn't extrapolated to a complete basis.", "thermal_terms": "An ideal gas at 1 bar, of rigid rotors with PBE0-D3(BJ)'s unscaled harmonic vibrations. The entropy of modes under about 100 cm⁻¹ is damped by Grimme's formula. Only one conformer counts, so entropies and free energies of floppy molecules are rough. All the methods share these terms, and the spin–orbit shift.", "charges_and_bond_orders": "Intrinsic charges and spin populations come from the DFT code's own form of intrinsic atomic orbitals, and bond orders are Wiberg–Mayer indices in similar orbitals.", "spin_orbit_coupling": "Its shift is that of self-consistent two-component PBE0, in a triple-zeta basis with spin–orbit core potentials on heavy atoms. A light degenerate radical has its first-order lowering instead, and a free F, Cl or Br atom has its hydride's shift plus that lowering (an atom's from the DFT code's built-in PBE atom)."}, "check_against_measurements": "This reaction counts as unchecked, as the check had too few cases like it. On 25 measured binding enthalpies of neutral ligands (mostly CO on transition metals, and amines and ethers on group 13), ωB97M-V is off by a mean of 13 kJ/mol (12%), and misses the marks that were set beforehand.", "check_of_the_search": "Of 139 random reactions that were searched again, with 2.5 times the effort and other random starts, 0 of 263 species and 2 of 32 saddles came out over 4 kJ/mol lower. The largest fall in a barrier was 41 kJ/mol (13%). The reaction enthalpies moved by a mean of 0.1 kJ/mol (0.04%). That leaves out 1 whose repeat hadn't ended.", "products_less_reactants": {"enthalpy_at_298_K_kJ_per_mol": {"ωB97M-V": 154.8, "PBE0-D3(BJ)": 153.9, "r²SCAN-D4": 153.6, "ωB97M(2)": 157.4, "CCSD(T)": 159.1}, "agreement": "The 5 values agree on its sign. They span 5 kJ/mol, or 4% of ωB97M-V's.", "its_parts_kJ_per_mol": {"ωB97M-V electronic energy": 163.1, "spin–orbit shift": 0.0, "PBE0-D3(BJ) zero-point energy": -8.3, "heating to 298 K": 0.0}, "PBE0-D3(BJ)_entropy_at_298_K_J_per_mol_K": 146, "ωB97M-V_Gibbs_energy_at_1_bar_kJ_per_mol": {"298 K": 111, "500 K": 79, "700 K": 48}, "D3(BJ)_dispersion's_part_of_PBE0's_value_kJ_per_mol": 13.0}, "the_broken_bond_in_PBE0-D3(BJ)": {"ligand": "NH2Me", "distances_Å": {"Y–N": 2.404}, "bond_order": 0.42, "relaxed_force_constant_N_per_m": 99, "ligand's_intrinsic_charge_e": 0.22, "ligand's_Bader_charge_e": 0.09, "electronic_energy_to_part_the_unrelaxed_fragments_kJ_per_mol": 166, "their_relaxation_afterwards_kJ_per_mol": {"the rest": -3, "the ligand": -1}}, "ceilings_on_the_rate": {"method": "A rough ceiling, as no path was searched: the equilibrium constant, times the rate at which the two products would rejoin if every collision of hard spheres 5 Å across did so, and at most kT/h. A barrier to rejoining, a change of spin or the need to line up makes the real rate lower, perhaps by powers of ten. It's the forward rate alone, in the high-pressure limit, so a small molecule at a reactor's pressure can be far slower, and a surface far faster. The rates aren't checked against measurements, and an error of 10 kJ/mol changes one 8-fold at 300 °C. The methods share their entropies, whose error can be tenfold too, and isn't in the spread.", "200 °C": {"log10_of_the_rate_per_s": {"ωB97M-V": 0.6, "PBE0-D3(BJ)": 0.7, "r²SCAN-D4": 0.8, "ωB97M(2)": 0.3, "CCSD(T)": 0.2}, "spread_across_methods_in_powers_of_ten": 0.6, "in_ωB97M-V": {"set_by": "the products' parting", "ΔH_kJ_per_mol": 153, "log10_of_the_prefactor_of_exp(−ΔH/RT)_per_s": 17.5}}, "300 °C": {"log10_of_the_rate_per_s": {"ωB97M-V": 3.6, "PBE0-D3(BJ)": 3.7, "r²SCAN-D4": 3.8, "ωB97M(2)": 3.4, "CCSD(T)": 3.3}, "spread_across_methods_in_powers_of_ten": 0.5, "in_ωB97M-V": {"set_by": "the products' parting", "ΔH_kJ_per_mol": 151, "log10_of_the_prefactor_of_exp(−ΔH/RT)_per_s": 17.4}}, "400 °C": {"log10_of_the_rate_per_s": {"ωB97M-V": 5.7, "PBE0-D3(BJ)": 5.8, "r²SCAN-D4": 5.8, "ωB97M(2)": 5.5, "CCSD(T)": 5.4}, "spread_across_methods_in_powers_of_ten": 0.4, "in_ωB97M-V": {"set_by": "the products' parting", "ΔH_kJ_per_mol": 150, "log10_of_the_prefactor_of_exp(−ΔH/RT)_per_s": 17.4}}}, "species": [{"species": "YCl3(NH2Me)", "name": "trichloro(methylamine)yttrium", "formula": "CH5Cl3NY", "spin": "singlet", "starts_relaxed": {"by the learned potential": 32, "by DFT, until clearly higher": 2}, "in_PBE0-D3(BJ)": {"bonds_to_the_centre": [{"ligand": "Cl", "count": 3, "distances_Å": {"Y–Cl": 2.464}, "bond_order": 0.87, "relaxed_force_constant_N_per_m": 170, "ligand's_intrinsic_charge_e": -0.48}, {"ligand": "NH2Me", "count": 1, "distances_Å": {"Y–N": 2.404}, "bond_order": 0.42, "relaxed_force_constant_N_per_m": 99, "ligand's_intrinsic_charge_e": 0.22}], "angles_degrees": {"Cl–Y–Cl": [119, 120], "Cl–Y–N": [94, 95]}, "centre's_charge_e": {"intrinsic": 1.21, "Bader": 2.14}, "dipole_moment_D": 5.12, "highest_filled_level_eV": -8.56, "orbital_gap_eV": 7.43, "zero_point_energy_kJ_per_mol": 184.7, "entropy_at_298_K_J_per_mol_K": 435, "strongest_harmonic_infrared_bands_[cm⁻¹,km/mol]": [[363, 217], [551, 38], [1020, 121], [1238, 28], [1637, 39]], "atoms_Å": "Y 0.000 0.000 0.000; Cl -1.620 -1.847 0.180; Cl -0.483 1.918 -1.469; Cl 1.777 0.203 1.688; C 0.698 -1.453 -2.856; N 1.397 -1.131 -1.597; H -0.160 -2.085 -2.631; H 0.337 -0.528 -3.304; H 1.347 -1.967 -3.567; H 1.755 -1.981 -1.172; H 2.212 -0.556 -1.789"}}, {"species": "YCl3", "name": "yttrium trichloride", "formula": "Cl3Y", "spin": "singlet", "starts_relaxed": {"by the learned potential": 16, "by DFT, until clearly higher": 3}, "in_PBE0-D3(BJ)": {"bonds_to_the_centre": [{"ligand": "Cl", "count": 3, "distances_Å": {"Y–Cl": 2.431}, "bond_order": 0.94, "relaxed_force_constant_N_per_m": 194, "ligand's_intrinsic_charge_e": -0.43}], "angles_degrees": {"Cl–Y–Cl": [120]}, "centre's_charge_e": {"intrinsic": 1.31, "Bader": 2.16}, "dipole_moment_D": 0.02, "highest_filled_level_eV": -9.13, "orbital_gap_eV": 6.29, "zero_point_energy_kJ_per_mol": 7.8, "entropy_at_298_K_J_per_mol_K": 340, "strongest_harmonic_infrared_bands_[cm⁻¹,km/mol]": [[384, 279]], "atoms_Å": "Y 0.000 0.000 0.000; Cl -0.500 -0.157 -2.374; Cl 1.723 1.524 0.785; Cl -1.231 -1.362 1.593"}}, {"species": "MeNH2", "name": "methylamine", "formula": "CH5N", "smiles": "CN", "spin": "singlet"}], "run_times": ["search over shapes, conformers and spins, with the learned potential OrbMol-v2, 3 runs (4 to 11 atoms): 12 to 70 s each on 4 vCPUs (AMD EPYC, Intel Xeon).", "PBE0-D3(BJ) relaxations and vibrations, in the DFT code (11 atoms): 140 s on 8 vCPUs (AMD EPYC).", "single points in four functionals, with PBE0's charges and bond orders, in the DFT code (11 atoms): 83 s on 8 vCPUs (AMD EPYC).", "PBE0-D3(BJ) relaxations and vibrations, in the DFT code, 2 runs (4 to 7 atoms): 18 to 115 s each on 4 vCPUs (AMD EPYC).", "single points in four functionals, with PBE0's charges and bond orders, in the DFT code, 2 runs (4 to 7 atoms): 11 to 26 s each on 4 vCPUs (AMD EPYC).", "PBE0 single points without and with spin–orbit coupling, in the DFT code, 3 runs (4 to 11 atoms): 3 to 16 s each on 4 vCPUs (AMD EPYC).", "CCSD(T) in a triple-zeta basis, and MP2 in a quadruple-zeta one, in the DFT code (11 atoms): 91 s on 16 vCPUs (AMD EPYC).", "CCSD(T) in a triple-zeta basis, and MP2 in a quadruple-zeta one, in the DFT code (4 atoms): 13 s on 8 vCPUs (AMD EPYC).", "CCSD(T) in a triple-zeta basis, and MP2 in a quadruple-zeta one, in the DFT code (7 atoms): 5 s on 4 vCPUs (AMD EPYC).", "PBE0-D3(BJ) single points of the two unrelaxed fragments, in the DFT code (4 atoms): 8 s on 4 vCPUs (AMD EPYC)."]}